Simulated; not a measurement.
{"formula": "CuTi(PO4)2", "space_group": "P1", "property": "Bader charges", "method": {"name": "r²SCAN+U (U = 3 eV on Cu and 1.4 eV on Ti), with Bader's analysis of the density", "program": "our DFT code", "known_error": "In our tests on over 100 crystals, our DFT code's and VASP's mean charges of an element differed by 0.01 e in the median, and by about 0.3 e at most, in perchlorates, where our DFT code's match a calculation with all the electrons."}, "notes": ["Sites are numbered by element in the order of the structure's list, and are given only where an element's atoms differ by 0.05 e or more.", "A Bader charge is not an oxidation state: in a salt it's usually smaller, and in an alloy it also counts how the atoms share the space.", "Our own script averages the atoms' charges, and gives any maximum of the density on a bond between two like atoms of a non-metal or metalloid to those atoms.", "The remaining notes are on the crystal's structure and ground state.", "In our tests on ten oxides and oxychlorides of divalent Cu, the gap in r²SCAN with a U missed measured ones by 0.4 eV on average, and was from 1.0 too narrow to 0.4 too wide.", "r²SCAN+U can choose the wrong magnetic order, or give one to a crystal that really has none.", "With a U, an order of the d orbitals can distort a crystal far more than it really does."], "caution": "The crystal's structure or ground state is in some doubt; see the notes after the results.", "values": {"mean_charges_e": {"Cu": 1.39, "Ti": 2.48, "P": 3.9, "O": -1.46}, "charges_of_unlike_sites_e": {"Cu1": 1.4, "Cu2": 1.41, "Cu3": 1.36, "O1": -1.45, "O2": -1.48, "O3": -1.45, "O4": -1.43, "O5": -1.5, "O6": -1.46, "O7": -1.49, "O8": -1.43, "O9": -1.47, "O10": -1.5, "O11": -1.47, "O12": -1.42, "O13": -1.43, "O14": -1.46, "O15": -1.46, "O16": -1.43, "O17": -1.44, "O18": -1.44, "O19": -1.47, "O20": -1.43, "O21": -1.45, "O22": -1.47, "O23": -1.46, "O24": -1.51}, "mean_basin_volumes_Å3": {"Cu": 10.0, "Ti": 6.8, "P": 2.8, "O": 15.0}}, "structure": {"cell": {"a": 8.256, "b": 8.312, "c": 8.538, "alpha": 117.52, "beta": 92.52, "gamma": 117.96}, "sites": [["Cu", "1a", 0, 0, 0], ["Cu", "1a", 0.1314, 0.704, 0.8443], ["Cu", "1a", 0.4976, 0.0019, 0.5052], ["Ti", "1a", 0.3529, 0.2973, 0.6569], ["Ti", "1a", 0.6376, 0.7106, 0.3567], ["Ti", "1a", 0.8551, 0.2911, 0.1535], ["P", "1a", 0.0531, 0.7903, 0.5388], ["P", "1a", 0.2366, 0.4819, 0.0353], ["P", "1a", 0.4522, 0.2149, 0.2618], ["P", "1a", 0.5395, 0.8067, 0.7611], ["P", "1a", 0.7523, 0.5267, 0.9716], ["P", "1a", 0.931, 0.2136, 0.4705], ["O", "1a", 0.0151, 0.5725, 0.381], ["O", "1a", 0.0496, 0.8164, 0.7256], ["O", "1a", 0.0726, 0.2972, 0.0503], ["O", "1a", 0.1033, 0.2038, 0.5325], ["O", "1a", 0.1754, 0.6015, 0.9895], ["O", "1a", 0.255, 0.9733, 0.562], ["O", "1a", 0.2602, 0.0715, 0.1074], ["O", "1a", 0.3055, 0.3628, 0.8842], ["O", "1a", 0.3923, 0.6444, 0.2313], ["O", "1a", 0.3916, 0.8496, 0.8249], ["O", "1a", 0.4397, 0.1728, 0.4218], ["O", "1a", 0.4822, 0.5736, 0.6961], ["O", "1a", 0.5241, 0.4551, 0.3506], ["O", "1a", 0.564, 0.837, 0.5939], ["O", "1a", 0.5937, 0.3489, 0.7785], ["O", "1a", 0.6144, 0.1912, 0.1943], ["O", "1a", 0.6701, 0.6195, 0.1217], ["O", "1a", 0.7294, 0.014, 0.43], ["O", "1a", 0.7406, 0.9672, 0.9207], ["O", "1a", 0.8179, 0.4058, 0.0213], ["O", "1a", 0.8939, 0.815, 0.4754], ["O", "1a", 0.912, 0.7142, 0.9672], ["O", "1a", 0.9339, 0.1825, 0.278], ["O", "1a", 0.9381, 0.4092, 0.6109]], "relaxed_in": "r²SCAN+U (U = 3 eV on Cu and 1.4 eV on Ti)", "starting_structure": "a calculated one from the Alexandria database"}, "ground_state": {"method": "r²SCAN+U", "program": "our DFT code", "energy_above_hull_meV_per_atom": 45, "magnetic_order": "ferrimagnetic", "kind_of_order_is_decided_in_this_method": false}, "notes_on_the_results": {"notes": ["The remaining notes are on the crystal's structure and ground state.", "The crystal's relaxation began in space group R3 with 36 atoms in the primitive cell, and didn't keep that symmetry.", "Another structure of this formula, one from the Materials Project in space group P2_1/m, lies 21 meV per atom below the crystal.", "The magnetic order is undecided, since the lowest states are too close to rank with confidence.", "The gap depends on the order: in r²SCAN+U and on the same k-points, another state, with opposed spins and no net moment, has a gap that is 0.07 eV wider."]}, "run_times": {"this_property": ["Our DFT code, r²SCAN+U single point with Bader charges (36 atoms, 120 k-points, spin-polarised): 4.7 min on 16 vCPUs (Intel Xeon)."]}}